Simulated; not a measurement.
{"formula": "CePd2As2", "space_group": "I4/mmm", "property": "orbital make-up of the electronic states", "method": {"name": "r²SCAN, with Löwdin's projections of the states", "program": "our DFT code", "known_error": "In our tests on 61 crystals, our DFT code and VASP agreed within 0.05 eV on a centre and 1 point on a share nine times in ten, but another choice of orbitals often changes a share by 10 to 60% of itself, and typically moves a centre by 0.1 eV, or by 0.3 for an early metal's d and 0.7 for a metal's p."}, "notes": ["Our DFT code projects the states on free atoms' orbitals, made orthogonal by Löwdin's method, and our own script averages over energy, so counts and shares are approximate.", "A shell's centre is the mean energy of the middle 80% of its filled states, over all its element's atoms, and its marks are the means around their 10% and 90% points. Its count includes its share of the bonds, so a formally empty shell has one too.", "Energies are from the Fermi level, and states are counted down to −12 eV, or −17 for Ce 5d, As 4s and As 4p. A shell may have gaps between its marks, so its centre is a mean and needn't be a level. Weight in a distant band can pull a mark far out, and the centre too.", "Densities of states are of both spins, and are converged to about 5%, except beside narrow peaks and in dips. Those at the Fermi level are averaged over about 0.1 eV, so beside a steep edge they take in its tail.", "The rest of the states lies in shells that aren't named, such as most elements' outer s, or in no orbital, as between the atoms. Most metals' empty p shells aren't projected on, so their neighbours' counts and shares take in part of that weight.", "The d shell of Ce is wide enough to take in part of the neighbours' states, so its weight in the filled states and at the Fermi level can be too high.", "These states are calculated without spin–orbit coupling, which would split Ce 4f.", "The remaining notes are on the crystal's structure and ground state.", "A real form can lie above another if it is made at high pressure or temperature. DFT can also misrank two forms, as r²SCAN puts rutile above anatase, and hcp Co above bcc.", "r²SCAN leaves the 4f electron of trivalent Ce at the Fermi level, which can make an insulator a metal. A partly filled 4f shell has several states in r²SCAN, and a calculation can end in one that is up to 0.1 eV per atom above the lowest.", "r²SCAN can give a metal moments that are too large, or that the real one lacks, and can choose the wrong order."], "caution": "The crystal's structure or ground state is in some doubt; see the notes after the results.", "values": {"filled_shells": {"Ce 5d": {"electrons_per_atom": 2.1, "centre_eV": -2.94, "lower_mark_eV": null, "upper_mark_eV": -0.6}, "Ce 4f": {"electrons_per_atom": 1.2, "centre_eV": -0.61, "lower_mark_eV": -1.9, "upper_mark_eV": -0.3}, "Pd 4d": {"electrons_per_atom": 9.3, "centre_eV": -3.43, "lower_mark_eV": -5.3, "upper_mark_eV": -1.4}, "As 4s": {"electrons_per_atom": 1.6, "centre_eV": -11.94, "lower_mark_eV": -13.3, "upper_mark_eV": -6.0}, "As 4p": {"electrons_per_atom": 3.5, "centre_eV": -4.3, "lower_mark_eV": -6.5, "upper_mark_eV": -1.0}}, "states_at_the_fermi_level_per_eV_per_atom": 0.31, "mean_states_per_eV_per_atom_in_ranges_from_the_fermi_level": {"−1.5 to 0 eV": 0.75, "−0.3 to 0 eV": 0.37, "0 to 0.3 eV": 0.37, "0 to 1.5 eV": 1.83}, "shares_at_the_fermi_level_percent": {"As 4p": 26, "Ce 4f": 22, "Pd 4d": 22, "Ce 5d": 20, "As 4s": 4, "the rest": 5}, "states_at_the_fermi_level_per_eV_per_atom_of_its_element": {"Ce 5d": 0.31, "Ce 4f": 0.35, "Pd 4d": 0.17, "As 4s": 0.031, "As 4p": 0.2}}, "structure": {"cell": {"a": 4.273, "c": 10.521}, "sites": [["Ce", "2a", 0, 0, 0], ["Pd", "4d", 0, 0.5, 0.25], ["As", "4e", 0, 0, 0.3812]], "relaxed_in": "r²SCAN", "starting_structure": "a calculated one from the Materials Project"}, "ground_state": {"method": "r²SCAN", "program": "our DFT code", "energy_above_hull_meV_per_atom": 28, "magnetic_order": "ferromagnetic", "kind_of_order_is_decided_in_this_method": false}, "notes_on_the_results": {"notes": ["Part of Ce 5d lies far down, among the s bands, which pull its lower mark down to −9.0 eV, so that isn't given as a value.", "Within 1.5 eV of the Fermi level the density of states, per eV and atom and averaged over about 0.1 eV, is highest (4.69) at +1.30 eV. It stays above half of that from +1.07 to +1.43 eV. Within 1.5 eV of the Fermi level it is lowest (0.31) at the Fermi level.", "The remaining notes are on the crystal's structure and ground state.", "Another structure of this formula, one built by analogy with a form of CeNi₂As₂, in space group P4/nmm, lies 24 meV per atom below the crystal.", "The magnetic order is undecided, since the lowest states are too close to rank with confidence.", "The magnetic order is in doubt, since the runs that ranked the orders may have filled the orbitals differently."]}, "run_times": {"this_property": ["Our DFT code, r²SCAN single point with density of states, 2 runs (5 atoms, 17×17×17 k-mesh for the density of states, spin-polarised): 31 s (9×9×9 k-mesh) and 51 s (14×14×14 k-mesh) on 16 vCPUs (AMD EPYC)."]}}